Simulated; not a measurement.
{"film": "amorphous In–Ga–Zn oxide (In:Ga:Zn = 1:3:2)", "defect": "one Cl in place of an O", "method": "Plane-wave PAW DFT in our DFT code, at the one k-point (¼, ¼, ¼) and at the film's own fixed lattice. r²SCAN found the structures, with the middle of a smooth cutoff at 330 eV in the searches and then at 540 eV. HSE06, DD-PBE0 and HISS are single points at those structures, at 510 eV. DD-PBE0 has 1/ε∞ = 0.294 of exact exchange, by the film's calculated ε∞, and HISS is a double range-separated hybrid. An even number of electrons was relaxed without spin, and then tested for a lower magnetic state in r²SCAN, but not in the hybrids. \"HSE06, relaxed\" is no single point, but has each structure converged again in HSE06. At each charge DFT relaxed starting structures about the site. Where a first round of those gave a form of the wanted sort, with an even number of electrons, a learned potential proposed more. The lowest form of that sort was taken, which needn't be the lowest in the cell. Where hops were searched, it then settled, step by step, into any lower minimum that it reaches with its charge kept, either over less than 0.2 eV or, if that minimum is no hop away, by a way no higher than its lowest hop. The film wasn't annealed about it. At +1 it's the ion Cl⁻ at the chosen O's site, or within 2.5 Å of it. At −1, r²SCAN searched for a form that traps two further electrons on metals, of which one lies within 4.2 Å of that site or of the ion. Where there is none, or the level (+1/−1) lies over the conduction edge, it's a shallow donor as far as this search shows, and any such trap is at most metastable. Its starts had the ion at or beside its site, so that form and level are for an ion that has had no time to diffuse away. Parting into a neutral vacancy and a distant ion is often lower, and is estimated apart, where both were calculated. That adds the vacancy's formation energy to that of the added ion that is its cell's lowest in r²SCAN, with no interaction or barrier. Charge 0 wasn't searched, since all three traps of one electron that we tested gave it to the band in a larger cell. A formation energy has the Fermi level at the same method's conduction edge, counts Cl from ½Cl₂ and O from ½O₂ at rest, and has Kumagai and Oba's correction for a charge's images. A level (q/q′) is the Fermi level at which those charges' lowest forms tie. Unless they say otherwise, levels are counted from the same method's conduction edge in the perfect cell, with its atoms at rest, so a positive one is in the band. The valence edge is that cell's highest filled level, and a level under it means that the holes would rather be in the band. Two charges' forms may lie at different places, and what is calculated from both then includes the energy of that move. A site that has no such form, as one that traps nothing, has no value. Two sites that lead to one form count once. Each quantity is over the sites that have it in all the methods shown, if there are at least four, and a method that lacks over a fifth of its sites isn't shown. Any groups are by the metals about the defect's anion, or for a level or a filling about the O that was taken out.", "film's_making": "The film is modelled by 8 cubic, periodic and stoichiometric cells of 168 atoms, with no surface and no hydrogen of their own. A learned potential cooled each from a melt, at 10 K/ps from 1,900 to 700 K, at no pressure. r²SCAN relaxed the cells to zero pressure, though a cube keeps a shear stress of about 1 GPa, and aged them: it put a vacancy (neutral, and +2) or a proton at each O, or a hydride beside each metal atom, relaxed, undid that and relaxed again, and kept any form that was over 0.04 eV lower with no O–O or metal–metal bond. A wider search can still find lower ones. A sputtered or ALD film isn't made so, and its structure may differ.", "known_errors": {"levels": "At 30 sites of ten such defects in three compositions, r²SCAN's search was repeated with up to twice the starts and other random shakes. Of their 55 forms, 51 kept their energy within 0.05 eV. The other four differed by 0.3 to 0.5 eV (20 to 35% of r²SCAN's mean gap), two each way, so a search can miss a lower form. The two that fell were among the five traps beside F or Cl, so the level (+1/−1) may well be too high, there by 0.15 eV. In cells four times as large, relaxed again in r²SCAN at the lower cutoff and with no new search, 55 formation energies moved by 0.13 eV, and 39 levels by 0.12 (root mean squares; both about 9% of that gap). Those of charged added O, of two holes and of two trapped electrons moved by up to 0.5. At the same structures, 16 r²SCAN levels differed in VASP by 0.04 eV, and 47 formation energies by 0.08 (root mean squares; 3 and 6% of that gap). At 15 sites this defect's formation energy at +1 was higher there, by 0.13 eV (9%) on average, for a reason that we haven't traced. From each method's conduction edge, 27 two-electron levels of added O, and of N, F or Cl in an O's place, lay on average 0.60 eV higher in r²SCAN than in the RPA with G₀W₀'s edge, and 0.42 higher in HSE06 (20 and 14% of G₀W₀'s gap). DD-PBE0's and HISS's differed from the RPA's by 2 and 4% of it (root mean squares)."}, "lab_check": {"levels": "No energy or level of this defect in an amorphous film was compared with a measurement, so those and their trends with composition are unchecked. In crystals, the enthalpies of making ZnCl₂, GaCl₃ and InCl₃ from their metals' oxides and Cl₂, with O₂ given off, were compared with measured ones, at 298 K and with r²SCAN's harmonic modes. HSE06's were 0.06 eV off for each Cl (a root mean square; 25% of these small enthalpies), within our bar of 0.2 eV, r²SCAN's 28%, DD-PBE0's 24% and HISS's 9%. HSE06's changes between metals were off by 12% of the measured changes, within our bar of 50%. None has dispersion, which would lower these open crystals, so errors may cancel there. HSE06's gap of amorphous InGaZnO₄ is 21% under measured ones, and DD-PBE0's and HISS's are 8 to 9% over."}, "density_g/cm³": 5.48, "sites": "8 in 8 cells, each an O that was chosen at random, apart from its cell's others", "of_which_are_in_a_lower_form_of_their_cell,_to_which_the_defect_led,_and_needn't_be_typical": 1, "of_which_had_their_hops_searched,_and_so_could_settle_lower": 8, "mean_gap_eV": {"r²SCAN": 1.68, "HSE06": 2.85, "DD-PBE0": 3.98, "HISS": 3.78, "HSE06, relaxed": 2.91}, "sites_with_a_form_from_r²SCAN's_search,_by_charge": {"+1": 8, "−1": 8}, "sites_with_both_even_charges,_by_the_stablest_at_the_conduction_edge": {"HSE06": {"+1": 6, "−1": 2}, "HISS": {"−1": 5, "+1": 3}, "HSE06, relaxed": {"+1": 6, "−1": 2}}, "the level (+1/−1) from the conduction edge, in eV": {"sites": 8, "mean": {"r²SCAN": 0.42, "HSE06": 0.2, "DD-PBE0": -0.26, "HISS": -0.1}, "least": {"r²SCAN": -0.03, "DD-PBE0": -0.72, "HISS": -0.59}, "most": {"DD-PBE0": 0.08}, "note": "At 2 of the 8 the trap is shallow in r²SCAN, and a larger cell may not hold it."}, "the formation energy at charge +1, in eV": {"sites": 8, "mean": {"r²SCAN": 2.05, "HSE06": 2.46, "DD-PBE0": 2.92, "HISS": 2.97, "HSE06, relaxed": 2.48}, "most": {"r²SCAN": 2.72, "HSE06": 3.11, "DD-PBE0": 3.58, "HISS": 3.65, "HSE06, relaxed": 3.15}}, "the formation energy at charge −1, in eV": {"sites": 8, "mean": {"r²SCAN": 2.9, "HSE06": 2.85, "DD-PBE0": 2.41, "HISS": 2.78, "HSE06, relaxed": 2.81}, "standard_deviation": {"DD-PBE0": 0.5, "HISS": 0.55}, "least": {"HSE06": 2.02, "DD-PBE0": 1.56, "HISS": 1.85, "HSE06, relaxed": 1.98}, "most": {"r²SCAN": 3.75, "HSE06": 3.64, "DD-PBE0": 3.21, "HISS": 3.54, "HSE06, relaxed": 3.6}, "note": "At 2 of the 8 the trap is shallow in r²SCAN, and a larger cell may not hold it."}, "the Fermi level at which the ion at charge +1 would take two electrons and part into a neutral vacancy and a distant ion, from the conduction edge, in eV": {"sites": 7, "mean": {"r²SCAN": 0.2, "HSE06": -0.02, "HSE06, relaxed": -0.05}, "least": {"r²SCAN": -0.1, "DD-PBE0": -0.82, "HISS": -0.72}}, "the energy of filling the same site's vacancy from ½Cl₂, from charge 0 to +1, with electrons at the conduction edge, in eV": {"sites": 7, "mean": {"r²SCAN": -1.46, "HSE06": -0.88, "DD-PBE0": -0.5, "HISS": -0.76, "HSE06, relaxed": -0.86}, "most": {"r²SCAN": -0.83, "DD-PBE0": 0.09, "HISS": -0.18, "HSE06, relaxed": -0.33}}, "the energy of filling the same site's vacancy from ½Cl₂, from charge +2 to +1, with electrons at the conduction edge, in eV": {"sites": 7, "mean": {"r²SCAN": -1.75, "HSE06": -1.72, "DD-PBE0": -2.29, "HISS": -2.31, "HSE06, relaxed": -1.77}, "least": {"r²SCAN": -2.5, "HSE06": -2.55, "DD-PBE0": -3.16, "HISS": -3.37, "HSE06, relaxed": -2.59}, "most": {"r²SCAN": -0.88, "HSE06": -0.7, "DD-PBE0": -1.19, "HISS": -1.06}}}